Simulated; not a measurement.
{"formula": "TiSn4O10", "space_group": "P-1", "property": "Seebeck coefficient against doping and temperature", "of": {"carriers": "electrons"}, "method": {"name": "Boltzmann equation at a constant relaxation time, on r²SCAN's bands with spin–orbit coupling", "program": "The DFT code and BoltzTraP2 26.3.1", "known_error": "In our only tests with gaps over 1 eV in r²SCAN, on three oxides and TiCoSb, whose gaps reach 2.2 eV, it fell short of all 14 measured coefficients, typically by a third. Our checks add no k-points between the lines that a note describes, so a value can occasionally be off by several times what they show, above all where many bands cross near an edge, as in a supercell."}, "notes": ["Each mass is that of one parabolic band with as many electrons and the same conductivity or Seebeck coefficient.", "The values without an axis are for grains of all orientations side by side. In so low a symmetry the axes are the conductivity's principal ones, which are found anew at each doping and temperature.", "While one sign of carrier conducts, the coefficient depends on how the relaxation time changes with energy, and not on its length. The second set of values has scattering in proportion to the density of states, which in doped crystals missed measurements by more, nearly always falling short, and sometimes had the wrong sign.", "The highest power factor is sought among the dopings of 10¹⁷ to 10²¹ per cm³ that give the coefficient the carriers' own sign, and leave the Fermi level within 0.5 eV of the gap.", "Doping only moves the Fermi level in the static crystal's bands, which is crude at 10²¹ per cm³. Phonon drag and polarons are left out, and whether the crystal can be so doped or so heated isn't calculated.", "The remaining notes are on the crystal's structure and ground state.", "The gap in r²SCAN is typically 20 to 30% too narrow, by our tests."], "values": {"net_doping_per_cm3": [1e+18, 1e+19, 1e+20, 1e+21], "seebeck_coefficient_microvolt_per_K": {"300 K": [-593, -395, -207, -60], "600 K": [-682, -484, -288, -103], "900 K": [-727, -529, -331, -139]}, "seebeck_coefficient_with_scattering_by_density_of_states_microvolt_per_K": {"300 K": [-524, -327, -139, 9], "600 K": [-621, -422, -227, -53], "900 K": [-698, -500, -304, -140]}, "seebeck_coefficient_by_axis_microvolt_per_K": {"best conducting": {"300 K": [-594, -396, -209, -71], "600 K": [-690, -492, -296, -113], "900 K": [-733, -535, -337, -144]}, "second": {"300 K": [-596, -398, -208, -49], "600 K": [-675, -477, -280, -88], "900 K": [-720, -522, -324, -131]}, "third": {"300 K": [-588, -390, -200, -47], "600 K": [-672, -474, -277, -90], "900 K": [-720, -522, -324, -134]}}, "conductivity_over_relaxation_time_1e18_per_ohm_m_s": {"300 K": [0.013, 0.13, 1.2, 7.3], "600 K": [0.0077, 0.077, 0.73, 5.1], "900 K": [0.005, 0.049, 0.48, 3.7]}, "conductivity_over_relaxation_time_by_axis_1e18_per_ohm_m_s": {"best conducting": {"300 K": [0.021, 0.2, 1.9, 12], "600 K": [0.012, 0.12, 1.2, 8.6], "900 K": [0.0082, 0.082, 0.8, 6.4]}, "second": {"300 K": [0.01, 0.1, 0.99, 5.8], "600 K": [0.0059, 0.059, 0.56, 3.7], "900 K": [0.0037, 0.037, 0.35, 2.6]}, "third": {"300 K": [0.0089, 0.088, 0.82, 4.4], "600 K": [0.0048, 0.048, 0.45, 2.9], "900 K": [0.003, 0.029, 0.28, 2.1]}}, "fermi_level_above_the_conduction_band_bottom_eV": {"300 K": [-0.11, -0.05, 0.01, 0.11], "600 K": [-0.3, -0.18, -0.06, 0.08], "900 K": [-0.52, -0.34, -0.16, 0.04]}, "conductivity_mass_in_electron_masses": {"300 K": [2.1, 2.1, 2.3, 3.8], "600 K": [3.7, 3.7, 3.8, 5.6], "900 K": [5.7, 5.7, 5.9, 7.6]}, "seebeck_mass_in_electron_masses": {"300 K": [2.2, 2.2, 2.2, 2.1], "600 K": [2.2, 2.2, 2.1, 1.9], "900 K": [2.0, 2.0, 2.0, 1.8]}, "highest_power_factor_over_relaxation_time_1e10_W_per_m_K2_s": {"300 K": 5.7, "600 K": 7.8, "900 K": 8.1}, "doping_at_that_power_factor_per_cm3": {"300 K": 2e+20, "600 K": 3e+20, "900 K": 5e+20}, "seebeck_coefficient_at_that_power_factor_microvolt_per_K": {"300 K": -162, "600 K": -187, "900 K": -195}, "gap_of_these_bands_eV": 2.61}, "structure": {"cell": {"a": 4.732, "b": 5.679, "c": 13.373, "alpha": 78.88, "beta": 89.95, "gamma": 89.94}, "sites": [["Ti", "2i", 0, 0.3982, 0.8014], ["Sn", "1a", 0, 0, 0], ["Sn", "1e", 0.5, 0.5, 0], ["Sn", "2i", 0, 0.7963, 0.6016], ["Sn", "2i", 0.4977, 0.3003, 0.6025], ["Sn", "2i", 0.4998, 0.1015, 0.1995], ["O", "2i", 0.1895, 0.3236, 0.9343], ["O", "2i", 0.1914, 0.5253, 0.3325], ["O", "2i", 0.1911, 0.7026, 0.7435], ["O", "2i", 0.1907, 0.9063, 0.142], ["O", "2i", 0.1909, 0.1184, 0.5399], ["O", "2i", 0.2937, 0.2161, 0.7413], ["O", "2i", 0.2939, 0.4177, 0.1385], ["O", "2i", 0.3067, 0.6175, 0.5387], ["O", "2i", 0.3121, 0.0229, 0.3395], ["O", "2i", 0.3115, 0.8219, 0.9409]], "relaxed_in": "r²SCAN", "starting_structure": "a calculated one from the Materials Project"}, "ground_state": {"method": "r²SCAN", "program": "dft", "energy_above_hull_meV_per_atom": 21, "magnetic_order": "none"}, "notes_on_the_results": {"notes": ["The bands have a gap of 2.61 eV, against a gap of 2.61 eV without spin–orbit coupling.", "The sums count the calculated bands' states within 1.2 eV of the band edges, with BoltzTraP2's limit on the Fermi function's argument (fd._FD_XMAX) set to 60. For the second set, our script finds the mean squared velocity at each energy in bins of 0.005 meV, on up to eight randomly shifted k-meshes.", "BoltzTraP2 interpolated the bands from 1,019 k-points that symmetry leaves distinct, and misses further points near the edges by about 1 meV. The crystal's lattice planes lie up to 13.1 Å apart, so each k-point near a band edge was put on a line of 16 across the zone, at right angles to those planes. As a check, the sums were repeated with lines of half as many, and with a Fourier series that is smoother from one line to the next, each time with other random shifts. That changes the given tables of Seebeck coefficients and conductivities by 2% or less, with a coefficient's size taken as at least 86 μV/K and at most 500."]}, "run_times": {"this_property": ["r²SCAN+SOC single point with band energies, 8 runs (30 atoms, 32 k-points): from 2.0 min (bands at 128 k-points) to 9.8 min (bands at 145 k-points) on 16 vCPUs, summing to 30 min.", "r²SCAN+SOC single point with band energies (30 atoms, 32 k-points, bands at 7 k-points): 2.3 min on 4 vCPUs (Intel Xeon Platinum 8488C).", "BoltzTraP2, band interpolation and Boltzmann transport, 3 runs (30 atoms, 22 bands): from 21 s (511 irreducible k-points) to 45 s (1,019 irreducible k-points) on 4 vCPUs (AMD EPYC), summing to 1.8 min.", "Together these used 8.3 vCPU-hours."]}}